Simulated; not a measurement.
{"formula": "Y2ScRu5B2", "space_group": "P4/mbm", "property": "relaxed structure and formation energy", "method": {"name": "r²SCAN", "program": "dft", "known_error": "On alloys and other crystals with few anions or none in our tests, it missed measured formation enthalpies by 0.05 eV per atom and volumes by 1.5% on average. Its competing phases and elements may have used any of our builds. Put on one zero, their energies agreed within 0.13 meV per atom in nine of ten, but about one magnetic run in fifty ended in another state."}, "notes": ["A learned potential took the relaxation's first steps, and DFT finished it. No distortion of lower symmetry was looked for, except any that an order of spins or orbitals brings, so the crystal may be unstable against one.", "The hull is built from a list of measured and predicted phases of these elements, in the same method. Most of those were relaxed by a learned potential and then loosely by DFT, which in a few left the potential's cell as it was.", "In our tests the cohesive energies of 22 transition metals missed by 0.4 eV per atom on average, and a compound carries its elements' errors in proportion.", "The states at the Fermi level are averaged over about 0.1 eV.", "A label such as Ru1 counts that element's sites, in the structure's order.", "Our list of phases has no other structure of this formula, so none was compared."], "values": {"formation_energy_eV_per_atom": -0.454, "energy_above_hull_meV_per_atom": 66, "cohesive_energy_eV_per_atom": 6.07, "band_gap_eV": 0.0, "states_at_fermi_level_per_eV_per_atom": 0.82, "unenhanced_sommerfeld_coefficient_mJ_per_K2_per_mol_of_atoms": 1.94, "density_g_per_cm3": 8.48, "volume_Å3_per_atom": 14.68, "magnetic_order": "none", "dimensions_of_bonding": 3, "is_polar": false, "nearest_neighbours_Å": {"Ru–B": 2.22, "Sc–Ru": 2.75, "Y–B": 2.77}, "neighbours": {"Y": "3 B (1 at 2.77 and 2 at 2.93 Å), 10 Ru (2 at 2.87, 4 at 2.95 and 4 at 3.01 Å), 2 Y at 3.13 Å and 2 Sc at 3.57 Å", "Sc": "8 Ru at 2.75 Å, 2 Sc at 3.13 Å and 4 Y at 3.57 Å", "Ru1": "4 B at 2.29 Å, 6 Ru (4 at 2.77 and 2 at 3.13 Å) and 4 Y at 2.87 Å", "Ru2": "2 B at 2.22 Å (89° apart), 2 Sc at 2.75 Å, 6 Ru at 2.77 to 3.21 Å and 4 Y (2 at 2.95 and 2 at 3.01 Å)", "B": "6 Ru (4 at 2.22 and 2 at 2.29 Å) and 3 Y (1 at 2.77 and 2 at 2.93 Å)"}, "lowest_mixture_of_other_formulas": [{"formula": "Sc2Ru5B4", "space_group": "Pbam", "share_of_atoms": 0.55, "formation_energy_eV_per_atom": -0.683, "structure_is_from": "the Materials Project"}, {"formula": "YRu2", "space_group": "P6_3/mmc", "share_of_atoms": 0.263, "formation_energy_eV_per_atom": -0.314, "structure_is_from": "the Materials Project"}, {"formula": "Y3Ru2", "space_group": "I4/mmm", "share_of_atoms": 0.188, "formation_energy_eV_per_atom": -0.331, "structure_is_by_analogy": true}], "energy_above_that_mixture_meV_per_atom": 66}, "structure": {"cell": {"a": 9.687, "c": 3.128}, "sites": [["Y", "4g", 0.1757, 0.6757, 0], ["Sc", "2a", 0, 0, 0], ["Ru", "2c", 0, 0.5, 0.5], ["Ru", "8j", 0.0704, 0.2232, 0.5], ["B", "4g", 0.3779, 0.8779, 0]], "relaxed_in": "r²SCAN", "before_relaxation": {"source": "a calculated one from the Alexandria database", "space_group": "P4/mbm", "cell": {"a": 9.761, "c": 3.15}, "sites": [["Y", "4g", 0.1765, 0.6765, 0], ["Sc", "2a", 0, 0, 0], ["Ru", "2c", 0, 0.5, 0.5], ["Ru", "8j", 0.0698, 0.2239, 0.5], ["B", "4g", 0.3781, 0.8781, 0]]}}, "notes_on_the_results": {"notes": ["The formation energy is relative to hcp Y (ferromagnetic in r²SCAN, unlike the real metal; the moments lower that metal by about 40 meV per Y atom), hcp Sc (ferromagnetic in r²SCAN, unlike the real metal; the moments lower that metal by about 40 meV per Sc atom), hcp Ru and α-rhombohedral B.", "No lower state came from starting with parallel or opposed spins."]}, "run_times": {"relaxation_and_ground_state": ["The learned potential PET-MAD, first guess at the structure, which DFT may not use (20 atoms): 15 s on 4 vCPUs (AMD EPYC).", "r²SCAN single point, 12 runs (20 atoms): from 15 s (108 k-points, light settings) to 44 s (108 k-points, spin-polarised, light settings) on 4 vCPUs (Intel Xeon), summing to 6.8 min.", "r²SCAN single point, 9 runs: from 11 s (20 atoms, 288 k-points) to 21 s (20 atoms, 108 k-points, spin-polarised, light settings) on 16 vCPUs (Intel Xeon), summing to 2.5 min.", "r²SCAN relaxation, 2 runs (20 atoms): 15 s (126 k-points, 5 steps) and 18 s (288 k-points, 4 steps) on 16 vCPUs (Intel Xeon).", "r²SCAN single point with band energies (20 atoms, 144 k-points, bands at 108 k-points): 19 s on 16 vCPUs (Intel Xeon).", "Together these used 82 vCPU-minutes."]}}